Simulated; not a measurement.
{"formula": "Cs3NaV2Br9", "space_group": "C2/m", "property": "magnetic ordering temperature, exchange couplings and magnons", "method": {"name": "r²SCAN+U+rVV10 (U = 1 eV on V) fit to collinear orders' energies, with a classical Monte Carlo", "program": "The DFT code and UppASD 6.0.2", "known_error": "On oxides and fluorides with a U it was mostly too low, and came within a quarter of the measured ordering temperature for 7 of 9 in our first test but only 1 of 11 in a second, where it gave 0.1 to 2 times the measured one, and it was far too high for a ferromagnetic iodide."}, "notes": ["The couplings are from the energies of collinear orders, with the relaxed crystal held. 19 runs were made, in cells of up to 60 atoms. The k-meshes have 12 to 24 points.", "The Curie–Weiss temperature is much rougher than an ordering temperature, and can have the wrong sign where couplings compete.", "With the same couplings, quantum spins S would have mean-field and Curie–Weiss temperatures (S + 1)/S times as large as these classical ones.", "With a U the couplings and magnons may still be too strong. Classical spins order too low, which can hide that in the temperature.", "The remaining notes are on the crystal's structure and ground state.", "In our tests on five chlorides and bromides, the gap in r²SCAN with a U was up to 1.5 eV too narrow.", "r²SCAN+U+rVV10 can choose the wrong magnetic order, or give one to a crystal that really has none.", "With a U, an order of the d orbitals can distort a crystal far more than it really does."], "caution": "Some of these results are doubtful; see the notes after them.", "values": {"neel_temperature_K": null}, "structure": {"cell": {"a": 13.07, "b": 7.619, "c": 9.347, "beta": 90.5}, "sites": [["Cs", "2a", 0, 0, 0], ["Cs", "4i", 0.3328, 0, 0.3395], ["Na", "2c", 0, 0, 0.5], ["V", "4i", 0.335, 0, 0.8352], ["Br", "2b", 0, 0.5, 0], ["Br", "4e", 0.25, 0.25, 0], ["Br", "4i", 0.1742, 0, 0.6828], ["Br", "8j", 0.0866, 0.2606, 0.3193]], "relaxed_in": "r²SCAN+U+rVV10 (U = 1 eV on V)", "starting_structure": "a calculated one from the Alexandria database"}, "ground_state": {"method": "r²SCAN+U+rVV10", "program": "dft", "energy_above_hull_meV_per_atom": 41, "magnetic_order": "antiferromagnetic"}, "notes_on_the_results": {"notes": ["The fit is too poor for any of the figures below to be given as a value. Such a misfit comes from couplings of more than two spins, from orbitals that are filled differently in different orders, or from longer couplings than could be fitted.", "They are fitted to E = −Σ J e·e over pairs of unit vectors, so a positive J favours parallel spins. There are 7 couplings, out to 9.3 Å, which take in those of longer bonds. Of the couplings, 4 are too small to tell from none, and taken as none. The fit misses the energies by 2.6 meV per spin, where those energies span 26 meV per spin. The spins are V 2.5 μB, by the orders' net moments.", "The chief couplings in meV, each with the first atom's number of such neighbours: V–V +17.8 (1 at 5.28 Å), −2.8 (2 at 7.62 Å), +1.9 (2 at 9.27 Å).", "All of one atom's couplings add up to: V +16.1 meV.", "Cooled in UppASD, the model ends in a spiral or canted state, 1.7 meV per spin below this order. That gain is 17.9% of the cooled state's energy. In that state the V–V pairs at 7.62 Å that are parallel in this order have a mean cosine of −1.00, and the V–V pairs at 9.27 Å that are parallel in this order have a mean cosine of −1.00. The gain is under twice what the fit misses its own energies by, so it doesn't show which state is really lower.", "In a classical Monte Carlo (UppASD) it is disordered even at a twenty-fifth of the 76 K of mean field, so no ordering temperature or magnons are given. Its couplings of over a twentieth of the strongest join the spins only into chains. The Curie–Weiss temperature is +62 K for these classical spins.", "The remaining notes are on the crystal's structure and ground state.", "The crystal's relaxation began in space group P-3m1 with 15 atoms in the primitive cell, and didn't keep that symmetry."]}, "run_times": {"this_property": ["r²SCAN+U+rVV10 single point, 19 runs (spin-polarised): from 29 s (30 atoms, 24 k-points) to 2.6 min (60 atoms, 15 k-points) on 16 vCPUs, summing to 23 min.", "UppASD, classical Heisenberg Monte Carlo temperature scan with the model's ground state (4 spins and 10 couplings per cell, supercells of some thousands of spins): 56 s on 16 vCPUs (AMD EPYC).", "Together these used 6.3 vCPU-hours."]}}